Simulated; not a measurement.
{"formula": "BaIrB", "space_group": "P4/nmm", "property": "optical response and colour of a metal", "method": {"name": "r²SCAN+rVV10", "program": "dft", "known_error": "In our tests on 21 metals, its reflectance near 633 nm missed the measured one by 4 percentage points in the median, but by 19 to 28 in copper, TiN and AuAl₂, and in an earlier test by 38 in VN."}, "notes": ["The spectrum is that of independent particles, without local fields or spin–orbit coupling. The free electrons' damping isn't calculated, but taken as 0.1 eV. The transitions between bands are smeared by 0.1 eV, and their lifetimes, which would smooth peaks and dips, are left out.", "Local fields would change ε most for light polarised perpendicular to its layers."], "caution": "Some of these results are doubtful; see the notes after them.", "structure": {"origin_choice": 2, "cell": {"a": 3.929, "c": 9.631}, "sites": [["Ba", "2c", 0.25, 0.25, 0.286], ["Ir", "2a", 0.75, 0.25, 0], ["B", "2c", 0.25, 0.25, 0.9152]], "relaxed_in": "r²SCAN+rVV10", "starting_structure": "a calculated one from the Alexandria database"}, "values": {"unscreened_plasma_energy_of_free_electrons_eV": null, "reflectance_percent": null, "colour_CIELAB": null}, "ground_state": {"method": "r²SCAN+rVV10", "program": "dft", "energy_above_hull_meV_per_atom": 23, "magnetic_order": "antiferromagnetic"}, "notes_on_the_results": {"notes": ["The DFT code's run for the spectrum lost most of the crystal's weak moments, so these figures aren't those of its magnetic state. They aren't given as values.", "The free electrons' plasma energy is 2.55 eV (2.7 across c and 2.2 along c). The plasmon is given for light polarised across c, where the crystal conducts best. That polarisation's ε₁ first rises through zero at 1.30 eV, but with an ε₂ of 10 that is too damped to count as a plasmon. The lowest zero that is sharp, or has little loss, is the plasmon at 11.18 eV.", "The transitions between bands give a mean ε₂ of 36 at 0.5 eV, 14 at 1 eV, 7.3 at 2 eV, 6.6 at 3 eV and 5.4 at 5 eV. For light polarised across c, their ε₂ is already over 1 at 0.3 eV, the lowest energy that is looked at, so no onset is given. A clear window, in which it stays under 1 just above the plasmon, is looked for only where the plasmon lies under 5 eV.", "At 633 nm (1.96 eV) the mean ε is 3.7 + 7.2i, which carries no surface plasmon at this wavelength, so that the quality −ε₁/ε₂ counts as 0, and a flat surface reflects 30%, as a mean over polarisations. By axis, ε is 3.5 + 8.6i across c and 4.0 + 4.4i along c. By axis it reflects 34% across c and 22% along c, a contrast of 12 points.", "It reflects 28% at 450 nm, 31% at 550 nm and 30% at 650 nm, with a dip to 27% at 477 nm. In daylight that is a lightness L* of 62, with a* = −1 (red is positive and green negative) and b* = 4 (yellow is positive and blue negative), for a chroma of 4.", "An opaque piece absorbs 61% of sunlight (AM1.5G), and a free film 10 nm thick, with its ε averaged over directions, would pass 50% of daylight.", "A sphere of it in water, far smaller than the wavelength, has a cross-section for absorption, in μm² for each μm³, of 18 from 400 to 700 nm and 13 from 700 to 1350 nm, as means over photon energy. Between 0.5 and 5 eV its most prominent peak is at 1.24 eV, where it is 16 and ε is −1.1 + 4.1i for the polarisation that absorbs most. By 5 eV it has risen further, to 47. The sphere's plasmon needs ε₁ near −3.5 and a small ε₂.", "From 800 to 2500 nm the transitions between bands give a mean ε₂ of 17. Within that range their ε₂ is 36 at 0.5 eV, 22 at 0.75 eV, 14 at 1 eV, 8.3 at 1.25 eV and 8.9 at 1.5 eV.", "From 6.18 eV to 7.47 eV, ε₁ is negative for one polarisation and positive for another, and that is the widest of several such stretches. But to count as hyperbolic it has to be larger in size than ε₂ in both, and no such range is 0.05 eV wide. Within that stretch it comes nearest at 6.80 eV, where ε is −1.6 + 4.5i across c and 1.1 + 4.5i along c.", "The remaining notes are on the crystal's structure and ground state.", "The crystal lies 23 meV per atom above another structure of this formula, one built by analogy with a form of CaIrB, in space group Cmce.", "Only some starts reach its moments, and DFT often gives such a metal moments that the real one lacks, so this one's may not be real.", "Spin–orbit coupling takes the ground state's density of states at the Fermi level from 0.24 to 0.45 per eV per atom."]}, "run_times": {"this_property": ["r²SCAN+rVV10 single point with independent-particle optics (6 atoms, 588 k-points, 62 empty bands, k·p interpolation between the k-points, spin-polarised): 73 min on 4 vCPUs (AMD EPYC)."]}}